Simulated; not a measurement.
{"formula": "TiS2", "space_group": "P6_3/mmc", "property": "orbital make-up of the electronic states", "method": {"name": "r²SCAN+rVV10, with Löwdin's projections of the states", "program": "our DFT code", "known_error": "In our tests on 61 crystals, our DFT code and VASP agreed within 0.05 eV on a centre and 1 point on a share nine times in ten, but another choice of orbitals often changes a share by 10 to 60% of itself, and typically moves a centre by 0.1 eV, or by 0.3 for an early metal's d and 0.7 for a metal's p."}, "notes": ["Our DFT code projects the states on free atoms' orbitals, made orthogonal by Löwdin's method, and our own script averages over energy, so counts and shares are approximate.", "A shell's centre is the mean energy of the middle 80% of its filled states, over all its element's atoms, and its marks are the means around their 10% and 90% points. Its count includes its share of the bonds, so a formally empty shell has one too.", "Energies are from the valence-band top, and states are counted down to −17 eV. A shell may have gaps between its marks, so its centre is a mean and needn't be a level. Weight in a distant band can pull a mark far out, and the centre too.", "The shares of the highest filled and the lowest empty state are means over any states that are degenerate with them. Those within 0.3 eV can differ, since a flatter band nearby can outweigh that state.", "The rest of the states lies in shells that aren't named, such as most elements' outer s, or in no orbital, as between the atoms. Most metals' empty p shells aren't projected on, so their neighbours' counts and shares take in part of that weight."], "caution": "The crystal's structure or ground state is in some doubt; see the notes after the results.", "values": {"filled_shells": {"Ti 3d": {"electrons_per_atom": 2.6, "centre_eV": null, "lower_mark_eV": null, "upper_mark_eV": -1.7}, "S 3p": {"electrons_per_atom": 4.5, "centre_eV": -2.99, "lower_mark_eV": -4.6, "upper_mark_eV": -1.3}}, "shares_within_0.3_eV_of_the_valence_band_top_percent": {"S 3p": 87, "Ti 3d": 11, "the rest": 2}, "shares_within_0.3_eV_of_the_conduction_band_bottom_percent": {"Ti 3d": 79, "S 3p": 15, "the rest": 5}, "shares_of_the_highest_filled_state_percent": {"S 3p": 99, "the rest": 1}, "shares_of_the_lowest_empty_state_percent": {"Ti 3d": 82, "S 3p": 12, "the rest": 5}}, "structure": {"cell": {"a": 3.411, "c": 12.595}, "sites": [["Ti", "2a", 0, 0, 0], ["S", "4f", "1/3", "2/3", 0.1115]], "relaxed_in": "r²SCAN+rVV10", "starting_structure": "a calculated one from the Alexandria database"}, "ground_state": {"method": "r²SCAN+rVV10", "program": "our DFT code", "energy_above_hull_meV_per_atom": 27, "magnetic_order": "none"}, "notes_on_the_results": {"notes": ["Part of Ti 3d lies far down, among the s bands, which pull its lower mark down to −8.2 eV, and can pull its centre too, which comes out at −3.33 eV, so neither is given as a value.", "The remaining notes are on the crystal's structure and ground state.", "The crystal lies 27 meV per atom above another structure of this formula, one from the Materials Project in space group P-3m1.", "In r²SCAN+rVV10, a gap as narrow as this crystal's is often half the real one, or less."]}, "run_times": {"this_property": ["Our DFT code, r²SCAN+rVV10 single point with density of states (6 atoms, 300 k-points, 1,805-point k-mesh for the density of states): 8 s on 16 vCPUs (AMD EPYC)."]}}